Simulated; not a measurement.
{"series": "On GaF₃(01-12) at its sixfold site, one Ga atom takes one Cl after another", "what_changes": "their number", "about": "These values are gathered from the members' own records, and the series may have further members that aren't given here. A pair of members is compared in the methods that have both. The methods disagree on it if two put it in opposite orders, each by more than any stated margin, and it's otherwise too close to tell if one is within that margin. Signs are counted likewise. A percentage is null where the mean size is within the margin. Agreement between methods doesn't show that they're right.", "quantities": [{"quantity": "the energy to take up the last ligand from its acid, in eV", "methods_and_checks": ["A model of a step in thermal atomic layer etching. Materials and reagents are varied systematically, so this pair needn't be a known or workable etch. Each value is the energy of its equation's right side less the left, so a large positive one is a very unfavourable step. What isn't in square brackets is a gas. Each gas is the one written molecule, though some would condense or form dimers, as those of Al and Ga do strongly. Plane-wave PAW DFT, with no zero-point terms. Learned potentials proposed the structures, r²SCAN+rVV10 converged them, and any other method is a single point on those. RPBE has no dispersion term, so can put a state that dispersion binds, as it does a large adsorbed molecule, far too high. This sort missed our check against the temperatures at which chlorosilanes and TiCl₄ begin to etch fluoride powders, which tests only an order. Over 17 cases, the energy of an atom's whole removal from one flat face in r²SCAN+rVV10 put 28 of 38 like pairs (74%) in the measured order, where the mark was 75% and chance gives 50%. Those cases rest on seven slabs, and no other ligand or sort of surface was tested. With two or more ligands on the atom, one search alone can miss a far lower form. "], "members": [{"member": "1", "note": "[surface] + HCl → [Ga with 1 Cl] + HF.", "r²SCAN+rVV10": -0.21, "HSE06-D3(BJ)": -0.31, "rev-vdW-DF2": -0.24, "RPBE": -0.12, "ωB97M-V": -0.26}, {"member": "2", "note": "[Ga with 1 Cl] + HCl → [Ga with 2 Cl] + HF. By a learned potential, the surface with 2 Cl on its Ga atom and 2 F fewer is metastable by about 0.5 eV.", "r²SCAN+rVV10": 0.17, "HSE06-D3(BJ)": 0.13, "rev-vdW-DF2": 0.14, "RPBE": 0.5, "ωB97M-V": 0.19}, {"member": "3", "note": "[Ga with 2 Cl] + HCl → [Ga with 3 Cl] + HF. By a learned potential, the surface with 3 Cl on its Ga atom and 3 F fewer is metastable by about 0.8 eV.", "r²SCAN+rVV10": 0.62, "HSE06-D3(BJ)": 0.45, "rev-vdW-DF2": 0.5, "RPBE": 0.66, "ωB97M-V": 0.56}], "agreement": {"margin": 0.03, "all methods but RPBE": {"on_each_member's_sign": {"agree": 3, "disagree": 0}, "on_each_pair's_order": {"agree": 3, "disagree": 0}}, "all methods": {"on_each_member's_sign": {"agree": 3, "disagree": 0}, "on_each_pair's_order": {"agree": 3, "disagree": 0}}, "HSE06-D3(BJ) against r²SCAN+rVV10": {"on_each_member's_sign": {"agree": 3, "disagree": 0}, "on_each_pair's_order": {"agree": 3, "disagree": 0}, "mean_difference": -0.103, "mean_absolute_difference_as_percent_of_the_mean_size": 31.0, "mean_absolute_difference_in_changes_between_members_as_percent_of_their_mean_size": 15.7}, "rev-vdW-DF2 against r²SCAN+rVV10": {"on_each_member's_sign": {"agree": 3, "disagree": 0}, "on_each_pair's_order": {"agree": 3, "disagree": 0}, "mean_difference": -0.06, "mean_absolute_difference_as_percent_of_the_mean_size": 18.0, "mean_absolute_difference_in_changes_between_members_as_percent_of_their_mean_size": 10.8}, "ωB97M-V against r²SCAN+rVV10": {"on_each_member's_sign": {"agree": 3, "disagree": 0}, "on_each_pair's_order": {"agree": 3, "disagree": 0}, "mean_difference": -0.03, "mean_absolute_difference_as_percent_of_the_mean_size": 13.0, "mean_absolute_difference_in_changes_between_members_as_percent_of_their_mean_size": 9.6}, "RPBE against r²SCAN+rVV10": {"on_each_member's_sign": {"agree": 3, "disagree": 0}, "on_each_pair's_order": {"agree": 3, "disagree": 0}, "mean_difference": 0.153, "mean_absolute_difference_as_percent_of_the_mean_size": 46.0, "mean_absolute_difference_in_changes_between_members_as_percent_of_their_mean_size": 34.9}}}, {"quantity": "the energy for the atom to leave with its ligands, in eV", "methods_and_checks": ["A model of a step in thermal atomic layer etching. Materials and reagents are varied systematically, so this pair needn't be a known or workable etch. Each value is the energy of its equation's right side less the left, so a large positive one is a very unfavourable step. What isn't in square brackets is a gas. Each gas is the one written molecule, though some would condense or form dimers, as those of Al and Ga do strongly. Plane-wave PAW DFT, with no zero-point terms. Learned potentials proposed the structures, r²SCAN+rVV10 converged them, and any other method is a single point on those. RPBE has no dispersion term, so can put a state that dispersion binds, as it does a large adsorbed molecule, far too high. This sort missed our check against the temperatures at which chlorosilanes and TiCl₄ begin to etch fluoride powders, which tests only an order. Over 17 cases, the energy of an atom's whole removal from one flat face in r²SCAN+rVV10 put 28 of 38 like pairs (74%) in the measured order, where the mark was 75% and chance gives 50%. Those cases rest on seven slabs, and no other ligand or sort of surface was tested. With two or more ligands on the atom, one search alone can miss a far lower form. "], "members": [{"member": "1", "note": "[Ga with 1 Cl] → [vacancy] + GaF₂Cl. In r²SCAN+rVV10 the vacancy can heal by 1.0 eV.", "r²SCAN+rVV10": 4.46, "HSE06-D3(BJ)": 3.95, "rev-vdW-DF2": 3.46, "RPBE": 1.78, "ωB97M-V": 4.22}, {"member": "2", "note": "[Ga with 2 Cl] → [vacancy] + GaFCl₂. By a learned potential, the surface with 2 Cl on its Ga atom and 2 F fewer is metastable by about 0.5 eV. In r²SCAN+rVV10 the vacancy can heal by 1.0 eV.", "r²SCAN+rVV10": 3.91, "HSE06-D3(BJ)": 3.37, "rev-vdW-DF2": 2.95, "RPBE": 0.92, "ωB97M-V": 3.64}, {"member": "3", "note": "[Ga with 3 Cl] → [vacancy] + GaCl₃. By a learned potential, the surface with 3 Cl on its Ga atom and 3 F fewer is metastable by about 0.8 eV. In r²SCAN+rVV10 the vacancy can heal by 1.0 eV.", "r²SCAN+rVV10": 2.94, "HSE06-D3(BJ)": 2.5, "rev-vdW-DF2": 2.11, "RPBE": -0.06, "ωB97M-V": 2.71}], "agreement": {"margin": 0.03, "all methods but RPBE": {"on_each_member's_sign": {"agree": 3, "disagree": 0}, "on_each_pair's_order": {"agree": 3, "disagree": 0}}, "all methods": {"on_each_member's_sign": {"agree": 2, "disagree": 1}, "on_each_pair's_order": {"agree": 3, "disagree": 0}}, "HSE06-D3(BJ) against r²SCAN+rVV10": {"on_each_member's_sign": {"agree": 3, "disagree": 0}, "on_each_pair's_order": {"agree": 3, "disagree": 0}, "mean_difference": -0.497, "mean_absolute_difference_as_percent_of_the_mean_size": 13.2, "mean_absolute_difference_in_changes_between_members_as_percent_of_their_mean_size": 6.6}, "rev-vdW-DF2 against r²SCAN+rVV10": {"on_each_member's_sign": {"agree": 3, "disagree": 0}, "on_each_pair's_order": {"agree": 3, "disagree": 0}, "mean_difference": -0.93, "mean_absolute_difference_as_percent_of_the_mean_size": 24.7, "mean_absolute_difference_in_changes_between_members_as_percent_of_their_mean_size": 11.2}, "ωB97M-V against r²SCAN+rVV10": {"on_each_member's_sign": {"agree": 3, "disagree": 0}, "on_each_pair's_order": {"agree": 3, "disagree": 0}, "mean_difference": -0.247, "mean_absolute_difference_as_percent_of_the_mean_size": 6.5, "mean_absolute_difference_in_changes_between_members_as_percent_of_their_mean_size": 2.6}, "RPBE against r²SCAN+rVV10": {"on_each_member's_sign": {"agree": 2, "disagree": 1}, "on_each_pair's_order": {"agree": 3, "disagree": 0}, "mean_difference": -2.89, "mean_absolute_difference_as_percent_of_the_mean_size": 76.7, "mean_absolute_difference_in_changes_between_members_as_percent_of_their_mean_size": 21.1}}}, {"quantity": "the energy of the whole removal from this site, in eV", "methods_and_checks": ["A model of a step in thermal atomic layer etching. Materials and reagents are varied systematically, so this pair needn't be a known or workable etch. Each value is the energy of its equation's right side less the left, so a large positive one is a very unfavourable step. What isn't in square brackets is a gas. Each gas is the one written molecule, though some would condense or form dimers, as those of Al and Ga do strongly. Plane-wave PAW DFT, with no zero-point terms. Learned potentials proposed the structures, r²SCAN+rVV10 converged them, and any other method is a single point on those. RPBE has no dispersion term, so can put a state that dispersion binds, as it does a large adsorbed molecule, far too high. This sort missed our check against the temperatures at which chlorosilanes and TiCl₄ begin to etch fluoride powders, which tests only an order. Over 17 cases, the energy of an atom's whole removal from one flat face in r²SCAN+rVV10 put 28 of 38 like pairs (74%) in the measured order, where the mark was 75% and chance gives 50%. Those cases rest on seven slabs, and no other ligand or sort of surface was tested. With two or more ligands on the atom, one search alone can miss a far lower form. "], "members": [{"member": "1", "note": "[surface] + HCl → [vacancy] + GaF₂Cl + HF. In r²SCAN+rVV10 the vacancy can heal by 1.0 eV.", "r²SCAN+rVV10": 4.25, "HSE06-D3(BJ)": 3.64, "rev-vdW-DF2": 3.22, "RPBE": 1.66, "ωB97M-V": 3.96}, {"member": "2", "note": "[surface] + 2 HCl → [vacancy] + GaFCl₂ + 2 HF. In r²SCAN+rVV10 the vacancy can heal by 1.0 eV.", "r²SCAN+rVV10": 3.87, "HSE06-D3(BJ)": 3.19, "rev-vdW-DF2": 2.85, "RPBE": 1.3, "ωB97M-V": 3.57}, {"member": "3", "note": "[surface] + 3 HCl → [vacancy] + GaCl₃ + 3 HF. In r²SCAN+rVV10 the vacancy can heal by 1.0 eV.", "r²SCAN+rVV10": 3.52, "HSE06-D3(BJ)": 2.76, "rev-vdW-DF2": 2.51, "RPBE": 0.97, "ωB97M-V": 3.2}], "agreement": {"margin": 0.03, "all methods but RPBE": {"on_each_member's_sign": {"agree": 3, "disagree": 0}, "on_each_pair's_order": {"agree": 3, "disagree": 0}}, "all methods": {"on_each_member's_sign": {"agree": 3, "disagree": 0}, "on_each_pair's_order": {"agree": 3, "disagree": 0}}, "HSE06-D3(BJ) against r²SCAN+rVV10": {"on_each_member's_sign": {"agree": 3, "disagree": 0}, "on_each_pair's_order": {"agree": 3, "disagree": 0}, "mean_difference": -0.683, "mean_absolute_difference_as_percent_of_the_mean_size": 17.6, "mean_absolute_difference_in_changes_between_members_as_percent_of_their_mean_size": 20.5}, "rev-vdW-DF2 against r²SCAN+rVV10": {"on_each_member's_sign": {"agree": 3, "disagree": 0}, "on_each_pair's_order": {"agree": 3, "disagree": 0}, "mean_difference": -1.02, "mean_absolute_difference_as_percent_of_the_mean_size": 26.3, "mean_absolute_difference_in_changes_between_members_as_percent_of_their_mean_size": 2.7}, "ωB97M-V against r²SCAN+rVV10": {"on_each_member's_sign": {"agree": 3, "disagree": 0}, "on_each_pair's_order": {"agree": 3, "disagree": 0}, "mean_difference": -0.303, "mean_absolute_difference_as_percent_of_the_mean_size": 7.8, "mean_absolute_difference_in_changes_between_members_as_percent_of_their_mean_size": 4.1}, "RPBE against r²SCAN+rVV10": {"on_each_member's_sign": {"agree": 3, "disagree": 0}, "on_each_pair's_order": {"agree": 3, "disagree": 0}, "mean_difference": -2.57, "mean_absolute_difference_as_percent_of_the_mean_size": 66.2, "mean_absolute_difference_in_changes_between_members_as_percent_of_their_mean_size": 5.5}}}, {"quantity": "the energy of the whole removal from the bulk crystal, in eV", "methods_and_checks": ["A model of a step in thermal atomic layer etching. Materials and reagents are varied systematically, so this pair needn't be a known or workable etch. Each value is the energy of its equation's right side less the left, so a large positive one is a very unfavourable step. What isn't in square brackets is a gas. Each gas is the one written molecule, though some would condense or form dimers, as those of Al and Ga do strongly. Plane-wave PAW DFT, with no zero-point terms. Learned potentials proposed the structures, r²SCAN+rVV10 converged them, and any other method is a single point on those. RPBE has no dispersion term, so can put a state that dispersion binds, as it does a large adsorbed molecule, far too high. This sort missed our check against the temperatures at which chlorosilanes and TiCl₄ begin to etch fluoride powders, which tests only an order. Over 17 cases, the energy of an atom's whole removal from one flat face in r²SCAN+rVV10 put 28 of 38 like pairs (74%) in the measured order, where the mark was 75% and chance gives 50%. Those cases rest on seven slabs, and no other ligand or sort of surface was tested. With two or more ligands on the atom, one search alone can miss a far lower form. "], "members": [{"member": "1", "note": "[Ga's share of the crystal] + HCl → GaF₂Cl + HF.", "r²SCAN+rVV10": 2.51, "HSE06-D3(BJ)": 2.06, "rev-vdW-DF2": 1.81, "RPBE": 0.74, "ωB97M-V": 2.32}, {"member": "2", "note": "[Ga's share of the crystal] + 2 HCl → GaFCl₂ + 2 HF.", "r²SCAN+rVV10": 2.13, "HSE06-D3(BJ)": 1.61, "rev-vdW-DF2": 1.45, "RPBE": 0.38, "ωB97M-V": 1.93}, {"member": "3", "note": "[Ga's share of the crystal] + 3 HCl → GaCl₃ + 3 HF.", "r²SCAN+rVV10": 1.78, "HSE06-D3(BJ)": 1.19, "rev-vdW-DF2": 1.1, "RPBE": 0.06, "ωB97M-V": 1.57}], "agreement": {"margin": 0.03, "all methods but RPBE": {"on_each_member's_sign": {"agree": 3, "disagree": 0}, "on_each_pair's_order": {"agree": 3, "disagree": 0}}, "all methods": {"on_each_member's_sign": {"agree": 3, "disagree": 0}, "on_each_pair's_order": {"agree": 3, "disagree": 0}}, "HSE06-D3(BJ) against r²SCAN+rVV10": {"on_each_member's_sign": {"agree": 3, "disagree": 0}, "on_each_pair's_order": {"agree": 3, "disagree": 0}, "mean_difference": -0.52, "mean_absolute_difference_as_percent_of_the_mean_size": 24.3, "mean_absolute_difference_in_changes_between_members_as_percent_of_their_mean_size": 19.2}, "rev-vdW-DF2 against r²SCAN+rVV10": {"on_each_member's_sign": {"agree": 3, "disagree": 0}, "on_each_pair's_order": {"agree": 3, "disagree": 0}, "mean_difference": -0.687, "mean_absolute_difference_as_percent_of_the_mean_size": 32.1, "mean_absolute_difference_in_changes_between_members_as_percent_of_their_mean_size": 2.7}, "ωB97M-V against r²SCAN+rVV10": {"on_each_member's_sign": {"agree": 3, "disagree": 0}, "on_each_pair's_order": {"agree": 3, "disagree": 0}, "mean_difference": -0.2, "mean_absolute_difference_as_percent_of_the_mean_size": 9.3, "mean_absolute_difference_in_changes_between_members_as_percent_of_their_mean_size": 2.7}, "RPBE against r²SCAN+rVV10": {"on_each_member's_sign": {"agree": 3, "disagree": 0}, "on_each_pair's_order": {"agree": 3, "disagree": 0}, "mean_difference": -1.75, "mean_absolute_difference_as_percent_of_the_mean_size": 81.6, "mean_absolute_difference_in_changes_between_members_as_percent_of_their_mean_size": 6.8}}}, {"quantity": "the energy to take up the last ligand from another reagent, in eV", "methods_and_checks": ["A model of a step in thermal atomic layer etching. Materials and reagents are varied systematically, so this pair needn't be a known or workable etch. Each value is the energy of its equation's right side less the left, so a large positive one is a very unfavourable step. What isn't in square brackets is a gas. Each gas is the one written molecule, though some would condense or form dimers, as those of Al and Ga do strongly. Plane-wave PAW DFT, with no zero-point terms. Learned potentials proposed the structures, r²SCAN+rVV10 converged them, and any other method is a single point on those. RPBE has no dispersion term, so can put a state that dispersion binds, as it does a large adsorbed molecule, far too high. This sort missed our check against the temperatures at which chlorosilanes and TiCl₄ begin to etch fluoride powders, which tests only an order. Over 17 cases, the energy of an atom's whole removal from one flat face in r²SCAN+rVV10 put 28 of 38 like pairs (74%) in the measured order, where the mark was 75% and chance gives 50%. Those cases rest on seven slabs, and no other ligand or sort of surface was tested. With two or more ligands on the atom, one search alone can miss a far lower form. "], "members": [{"member": "1", "note": "[surface] + SiCl₄ → [Ga with 1 Cl] + SiFCl₃.", "r²SCAN+rVV10": -0.75, "HSE06-D3(BJ)": -0.75, "rev-vdW-DF2": -0.72, "RPBE": -0.58, "ωB97M-V": -0.78}, {"member": "2", "note": "[Ga with 1 Cl] + SiCl₄ → [Ga with 2 Cl] + SiFCl₃. By a learned potential, the surface with 2 Cl on its Ga atom and 2 F fewer is metastable by about 0.5 eV.", "r²SCAN+rVV10": -0.37, "HSE06-D3(BJ)": -0.3, "rev-vdW-DF2": -0.34, "RPBE": 0.04, "ωB97M-V": -0.33}, {"member": "3", "note": "[Ga with 2 Cl] + SiCl₄ → [Ga with 3 Cl] + SiFCl₃. By a learned potential, the surface with 3 Cl on its Ga atom and 3 F fewer is metastable by about 0.8 eV.", "r²SCAN+rVV10": 0.08, "HSE06-D3(BJ)": 0.01, "rev-vdW-DF2": 0.02, "RPBE": 0.2, "ωB97M-V": 0.04}], "agreement": {"margin": 0.03, "all methods but RPBE": {"on_each_member's_sign": {"agree": 2, "disagree": 0, "too_close_to_tell": 1}, "on_each_pair's_order": {"agree": 3, "disagree": 0}}, "all methods": {"on_each_member's_sign": {"agree": 1, "disagree": 1, "too_close_to_tell": 1}, "on_each_pair's_order": {"agree": 3, "disagree": 0}}, "HSE06-D3(BJ) against r²SCAN+rVV10": {"on_each_member's_sign": {"agree": 2, "disagree": 0, "too_close_to_tell": 1}, "on_each_pair's_order": {"agree": 3, "disagree": 0}, "mean_difference": 0.0, "mean_absolute_difference_as_percent_of_the_mean_size": 11.7, "mean_absolute_difference_in_changes_between_members_as_percent_of_their_mean_size": 16.9}, "rev-vdW-DF2 against r²SCAN+rVV10": {"on_each_member's_sign": {"agree": 2, "disagree": 0, "too_close_to_tell": 1}, "on_each_pair's_order": {"agree": 3, "disagree": 0}, "mean_difference": 0.0, "mean_absolute_difference_as_percent_of_the_mean_size": 10.0, "mean_absolute_difference_in_changes_between_members_as_percent_of_their_mean_size": 10.8}, "ωB97M-V against r²SCAN+rVV10": {"on_each_member's_sign": {"agree": 3, "disagree": 0}, "on_each_pair's_order": {"agree": 3, "disagree": 0}, "mean_difference": -0.01, "mean_absolute_difference_as_percent_of_the_mean_size": 9.2, "mean_absolute_difference_in_changes_between_members_as_percent_of_their_mean_size": 9.6}, "RPBE against r²SCAN+rVV10": {"on_each_member's_sign": {"agree": 2, "disagree": 1}, "on_each_pair's_order": {"agree": 3, "disagree": 0}, "mean_difference": 0.233, "mean_absolute_difference_as_percent_of_the_mean_size": 58.3, "mean_absolute_difference_in_changes_between_members_as_percent_of_their_mean_size": 34.9}}}, {"quantity": "the energy of the whole removal from this site by that reagent, in eV", "methods_and_checks": ["A model of a step in thermal atomic layer etching. Materials and reagents are varied systematically, so this pair needn't be a known or workable etch. Each value is the energy of its equation's right side less the left, so a large positive one is a very unfavourable step. What isn't in square brackets is a gas. Each gas is the one written molecule, though some would condense or form dimers, as those of Al and Ga do strongly. Plane-wave PAW DFT, with no zero-point terms. Learned potentials proposed the structures, r²SCAN+rVV10 converged them, and any other method is a single point on those. RPBE has no dispersion term, so can put a state that dispersion binds, as it does a large adsorbed molecule, far too high. This sort missed our check against the temperatures at which chlorosilanes and TiCl₄ begin to etch fluoride powders, which tests only an order. Over 17 cases, the energy of an atom's whole removal from one flat face in r²SCAN+rVV10 put 28 of 38 like pairs (74%) in the measured order, where the mark was 75% and chance gives 50%. Those cases rest on seven slabs, and no other ligand or sort of surface was tested. With two or more ligands on the atom, one search alone can miss a far lower form. "], "members": [{"member": "1", "note": "[surface] + SiCl₄ → [vacancy] + GaF₂Cl + SiFCl₃. In r²SCAN+rVV10 the vacancy can heal by 1.0 eV.", "r²SCAN+rVV10": 3.71, "HSE06-D3(BJ)": 3.2, "rev-vdW-DF2": 2.74, "RPBE": 1.2, "ωB97M-V": 3.44}, {"member": "2", "note": "[surface] + 2 SiCl₄ → [vacancy] + GaFCl₂ + 2 SiFCl₃. In r²SCAN+rVV10 the vacancy can heal by 1.0 eV.", "r²SCAN+rVV10": 2.78, "HSE06-D3(BJ)": 2.32, "rev-vdW-DF2": 1.9, "RPBE": 0.38, "ωB97M-V": 2.52}, {"member": "3", "note": "[surface] + 3 SiCl₄ → [vacancy] + GaCl₃ + 3 SiFCl₃. In r²SCAN+rVV10 the vacancy can heal by 1.0 eV.", "r²SCAN+rVV10": 1.89, "HSE06-D3(BJ)": 1.46, "rev-vdW-DF2": 1.07, "RPBE": -0.41, "ωB97M-V": 1.64}], "agreement": {"margin": 0.03, "all methods but RPBE": {"on_each_member's_sign": {"agree": 3, "disagree": 0}, "on_each_pair's_order": {"agree": 3, "disagree": 0}}, "all methods": {"on_each_member's_sign": {"agree": 2, "disagree": 1}, "on_each_pair's_order": {"agree": 3, "disagree": 0}}, "HSE06-D3(BJ) against r²SCAN+rVV10": {"on_each_member's_sign": {"agree": 3, "disagree": 0}, "on_each_pair's_order": {"agree": 3, "disagree": 0}, "mean_difference": -0.467, "mean_absolute_difference_as_percent_of_the_mean_size": 16.7, "mean_absolute_difference_in_changes_between_members_as_percent_of_their_mean_size": 4.4}, "rev-vdW-DF2 against r²SCAN+rVV10": {"on_each_member's_sign": {"agree": 3, "disagree": 0}, "on_each_pair's_order": {"agree": 3, "disagree": 0}, "mean_difference": -0.89, "mean_absolute_difference_as_percent_of_the_mean_size": 31.9, "mean_absolute_difference_in_changes_between_members_as_percent_of_their_mean_size": 8.2}, "ωB97M-V against r²SCAN+rVV10": {"on_each_member's_sign": {"agree": 3, "disagree": 0}, "on_each_pair's_order": {"agree": 3, "disagree": 0}, "mean_difference": -0.26, "mean_absolute_difference_as_percent_of_the_mean_size": 9.3, "mean_absolute_difference_in_changes_between_members_as_percent_of_their_mean_size": 1.1}, "RPBE against r²SCAN+rVV10": {"on_each_member's_sign": {"agree": 2, "disagree": 1}, "on_each_pair's_order": {"agree": 3, "disagree": 0}, "mean_difference": -2.4, "mean_absolute_difference_as_percent_of_the_mean_size": 86.0, "mean_absolute_difference_in_changes_between_members_as_percent_of_their_mean_size": 11.5}}}]}